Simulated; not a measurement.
{"formula": "Mg3BeAl8O16", "space_group": "P6_3mc", "property": "Bader charges", "method": {"name": "r²SCAN, with Bader's analysis of the density", "program": "our DFT code", "known_error": "In our tests on over 100 crystals, our DFT code's and VASP's mean charges of an element differed by 0.01 e in the median, and by about 0.3 e at most, in perchlorates, where our DFT code's match a calculation with all the electrons."}, "notes": ["A Bader charge is not an oxidation state: in a salt it's usually smaller, and in an alloy it also counts how the atoms share the space.", "Our own script averages the atoms' charges, and gives any maximum of the density on a bond between two like atoms of a non-metal or metalloid to those atoms.", "The remaining notes are on the crystal's structure and ground state.", "The gap in r²SCAN is typically 20 to 30% too narrow, by our tests."], "values": {"mean_charges_e": {"Mg": 1.74, "Be": 1.76, "Al": 2.59, "O": -1.73}, "mean_basin_volumes_Å3": {"Mg": 4.9, "Be": 1.4, "Al": 3.2, "O": 13.3}}, "structure": {"cell": {"a": 5.662, "c": 18.38}, "sites": [["Mg", "2a", 0, 0, 0], ["Mg", "2b", "1/3", "2/3", 0.0625], ["Mg", "2b", "1/3", "2/3", 0.2504], ["Be", "2b", "1/3", "2/3", 0.7996], ["Al", "2a", 0, 0, 0.2899], ["Al", "2b", "1/3", "2/3", 0.5331], ["Al", "6c", 0.165, 0.835, 0.6597], ["Al", "6c", 0.4981, 0.5019, 0.405], ["O", "2a", 0, 0, 0.1052], ["O", "2b", "1/3", "2/3", 0.354], ["O", "2b", "1/3", "2/3", 0.7145], ["O", "2b", "1/3", "2/3", 0.9558], ["O", "6c", 0.1477, 0.8523, 0.219], ["O", "6c", 0.1786, 0.8214, 0.8432], ["O", "6c", 0.1848, 0.8152, 0.466], ["O", "6c", 0.4823, 0.5177, 0.6]], "relaxed_in": "r²SCAN", "starting_structure": "a calculated one from the Materials Project"}, "ground_state": {"method": "r²SCAN", "program": "our DFT code", "energy_above_hull_meV_per_atom": 24, "magnetic_order": "none"}, "notes_on_the_results": {"notes": ["The remaining notes are on the crystal's structure and ground state.", "The crystal lies 24 meV per atom above another structure of this formula, a measured one (COD 9009303) in space group P6_3mc too but with its atoms arranged differently."]}, "run_times": {"this_property": ["Our DFT code, r²SCAN single point with Bader charges (56 atoms, 98 k-points): 30 s on 16 vCPUs (AMD EPYC)."]}}